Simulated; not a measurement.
{"step": "CHNH* → CNH* + H*", "face": "η₂-CuAl(001)", "about": "Part of a network of reactions for the thermal atomic layer deposition of CuAl on itself. The slab was cut from the crystal at rev-vdW-DF2's lattice (a = 12.064, b = 4.085, c = 6.914 Å), and is 11.3 Å thick, with its lowest 70% of atoms held and Al and Cu outermost. That cell is monoclinic, with β = 124.9°. In rev-vdW-DF2 it had the lowest surface energy of 43 endings of 6 low-index faces that aren't polar, each in its smallest cell, at chemical potentials midway between those of the film's equilibria with its two neighbouring solids. In rev-vdW-DF2's tests of this slab with Cl, CO and an adatom, a finer k-mesh than the energies' moved an energy of adsorption by up to 0.02 eV (1.6%), a wider cell (where the site was the same) by 0.01 eV (1.1%), and more held layers by 0.05 eV (3.6%), where the percentages are of those energies' mean size. The film is taken to be this form of the crystal, though it may grow in another, or be amorphous.", "method": "Plane-wave PAW DFT in our DFT code. rev-vdW-DF2 made the structures and vibrations, from starts that learned potentials proposed, and r²SCAN+rVV10, optB88-vdW and RPBE are single points on those structures. optB88-vdW is close kin to rev-vdW-DF2, so their agreement shows little, and RPBE has no dispersion, so it binds large fragments too weakly. A star marks what is adsorbed. Each fragment is alone in its cell on a clean face, where a film that grows is crowded and rough. Energies are electronic, with no zero-point energy unless they say so. The slab is Al60Cu55, with its lowest 80 atoms held, in a cell of 1.23 nm² by 27.5 Å, with a dipole correction. Its k-mesh is 2×2 shifted for structures and 3×3 shifted for energies, which are extrapolated from a Gaussian smearing of 0.2 eV. Each energy had a search for lower electronic states. rev-vdW-DF2's also tested for a magnet, and the other methods have spin only where it found one. Wavenumbers are with the slab held still, so by the reduced mass the stretch of a bond to one of its atoms is too low, by up to about half where that atom is much the lighter. Reactants and products are each at their lowest found, and apart, from runs that aren't among those timed here. Atoms count as bonded within 1.22 times the sum of their covalent radii plus 0.1 Å, and hollows of different stacking aren't told apart.", "search": "The learned potential PET-MAD began 18 scans and 40 guesses with the bonds half made, and refined the lowest, which it also tried at 24 other places. Another learned potential climbed from 32 copies of the lowest tops. DFT tried 4 of the lowest paths, and a lower one may exist. Moves between sites and conformers are taken to be faster than the step. One calculator jumped between all these structures, which is the likely cause of any warning on its trajectory's energy.", "known_errors": ["Against 15 barriers of small molecules on Ru, Rh, Ir and NiAl, derived from measurements (three are those of functionals that match molecular beams, one of them RPBE), the mean absolute error was 0.41 eV (46% of the mean size) in rev-vdW-DF2, 0.50 (55%) in r²SCAN+rVV10, 0.35 (39%) in optB88-vdW and 0.16 (18%) in RPBE. On average rev-vdW-DF2 put the 7 from the gas 0.56 eV (77%) too low, the 5 splittings on the surface 0.29 eV (31%) too low and the 3 recombinations 0.28 eV (22%) too high. In rev-vdW-DF2, 29 differences between them of over 0.2 eV (0.87 on average) were 58% off, and 86% had the right sign. So rev-vdW-DF2 missed our pass mark (0.2 eV and 25%, with differences under 50% off and 85% right in sign). RPBE met it. Trends between faces are barely tested. No measured case had a halogen, a precursor or a large ligand, or was on Mo or a silicide.", "A random 162 steps were searched again on PET-MAD alone, about three times as hard and from another seed. In rev-vdW-DF2 its top was over 0.1 eV lower (about 14% of a typical barrier) in 24, and that much higher in 11. Only 10 of the lower ones were converged saddles that lead to the products, and those were at most 0.5 eV lower.", "As a test of the program alone, VASP made r²SCAN+rVV10 single points on the same structures for 1099 steps of smaller fragments without spin. Its barriers differed from our DFT code's by a mean 0.004 eV (0.6% of their mean size), and by at most 0.03."], "outcome": "The top is a saddle that was converged on DFT's forces, with a negative curvature along its mode. DFT relaxations from its two sides gave the structures before and after it. Those could stop at 0.05 eV/Å, so either may be a shelf and no true minimum.", "top_above_the_reactants_eV": {"rev-vdW-DF2": 1.65, "r²SCAN+rVV10": 1.71, "optB88-vdW": 1.66, "RPBE": 1.89, "range": "0.24 eV, 14% of their mean size (0.06 eV without RPBE)"}, "reaction_energy_eV": {"rev-vdW-DF2": 1.14, "r²SCAN+rVV10": 1.27, "optB88-vdW": 1.12, "RPBE": 1.35, "range": "0.23 eV, 19% of their mean size (0.15 eV without RPBE)", "signs": "agree"}, "rates": {"about": "By transition-state theory, at kT/h over the highest in free energy of the top and the two sides, with no tunnelling, diffusion or count of equivalent paths. Where two fragments meet, a constant is per site, and is to be multiplied by both coverages. The adsorbate's atoms vibrate harmonically on a rigid slab, with imaginary modes and those under 50 cm⁻¹ raised to that, which understates the entropy of what is loosely bound.", "°C": [200, 300, 400], "forward": {"rev-vdW-DF2_zero_point_change_to_the_top_eV": -0.18, "rev-vdW-DF2_prefactor_over_the_top_at_300_°C_per_s": "7.5e+12", "log10_rate_constant_per_s": {"rev-vdW-DF2": [-2.8, 0.0, 2.0], "r²SCAN+rVV10": [-3.5, -0.6, 1.5], "optB88-vdW": [-3.0, -0.1, 1.9], "RPBE": [-5.3, -2.1, 0.2], "range": [2.5, 2.1, 1.8], "range_without_RPBE": [0.7, 0.6, 0.5]}}, "backward": {"rev-vdW-DF2_zero_point_change_to_the_top_eV": -0.03, "rev-vdW-DF2_prefactor_over_the_top_at_300_°C_per_s": "1.3e+13", "log10_rate_constant_per_s": {"rev-vdW-DF2": [7.9, 8.9, 9.5], "r²SCAN+rVV10": [8.6, 9.5, 10.0], "optB88-vdW": [7.6, 8.6, 9.3], "RPBE": [7.7, 8.7, 9.4], "range": [1.0, 0.9, 0.7], "range_without_RPBE": [1.0, 0.9, 0.7]}}}, "in_rev-vdW-DF2": {"apart": {"CHNH*": "C to 1 Al; N to 1 Al", "CNH*": "C to 2 Al and 2 Cu; N to 2 Al", "H*": "H to 1 Al"}, "along_the_path": {"before": {"eV_against_the_top_on_the_structures_mesh": -1.63, "parting_C1–H2_Å": 1.1, "bonded": "C to 1 Al; N to 1 Al"}, "top": {"eV_against_the_top_on_the_structures_mesh": 0.0, "parting_C1–H2_Å": 1.79, "bonded": "C to 2 Al and 1 Cu; H to 1 Al; N to 1 Al"}, "after": {"eV_against_the_top_on_the_structures_mesh": -0.25, "parting_C1–H2_Å": 2.92, "bonded": "C to 2 Al and 1 Cu; H to 1 Al; N to 1 Al"}}, "at_the_top": {"bonds_to_the_slab_Å": {"C1–Al(s)": [1.97, 2.46], "C1–Cu(s)": [2.18], "H2–Al(s)": [1.69], "N3–Al(s)": [1.89]}, "own_bonds_Å": {"C1–N3": 1.33, "N3–H4": 1.02}, "bader_charge_e": -1.85, "bader_charges_e": {"C1": -0.25, "H2": -0.55, "N3": -1.43, "H4": 0.37}, "work_function_eV": {"clean": 4.09, "with_it": 4.03}, "d_band_centre_of_the_bonded_atoms_when_clean_eV": -3.91, "largest_move_of_a_slab_atom_Å": 0.39, "wavenumbers_cm-1": "647i 172 250 342 433 513 579 703 1180 1296 1469 3351", "structure_Å": "C1 0.00 0.00 0.90; H2 1.64 -0.42 1.48; N3 -0.50 1.03 1.59; H4 -0.87 0.85 2.52; Cu(s) 0.48 0.42 -1.18; Al(s) -0.84 2.17 0.12; Al(s) -0.64 -1.70 0.15; Al(s) 2.60 -0.05 0.14"}}, "run_times": ["a search for a fragment's poses with the learned potential PET-MAD (119 atoms): 173 s on 16 vCPUs (AMD EPYC).", "a search for a step's saddles with the learned potential PET-MAD (119 atoms): 624 s on 16 vCPUs (Intel Xeon).", "rev-vdW-DF2 search for a saddle and its ends in our DFT code, with the learned potential PET-MAD choosing the steps, 2 runs (119 atoms): 728 to 1,148 s each on 16 vCPUs (AMD EPYC, Intel Xeon).", "rev-vdW-DF2 relaxation of a slab in our DFT code (115 atoms): 109 s on 16 vCPUs (Intel Xeon).", "rev-vdW-DF2 single point on a slab in our DFT code, with a search for lower electronic states, 3 runs (115 to 119 atoms): 61 to 969 s each on 16 vCPUs (Intel Xeon).", "r²SCAN+rVV10 single point on a slab in our DFT code, with a search for lower electronic states, 2 runs (115 to 119 atoms): 171 to 300 s each on 16 vCPUs (AMD EPYC, Intel Xeon).", "optB88-vdW single point on a slab in our DFT code, with a search for lower electronic states, 2 runs (115 to 119 atoms): 99 to 266 s each on 16 vCPUs (Intel Xeon).", "RPBE single point on a slab in our DFT code, with a search for lower electronic states, 2 runs (115 to 119 atoms): 43 to 70 s each on 16 vCPUs (AMD EPYC).", "searches for saddles and their ends with a learned potential, and not DFT (119 atoms): 35 s on one shared H100.", "rev-vdW-DF2 force constants of an adsorbate by finite differences in our DFT code (119 atoms): 883 s on 16 vCPUs (AMD EPYC)."]}